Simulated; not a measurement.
{"formula": "AgAuIn2Se4", "space_group": "I-42m", "property": "Bader charges", "method": {"name": "r²SCAN+rVV10, with Bader's analysis of the density", "program": "our DFT code", "known_error": "In our tests on over 100 crystals, our DFT code's and VASP's mean charges of an element differed by 0.01 e in the median, and by about 0.3 e at most, in perchlorates, where our DFT code's match a calculation with all the electrons."}, "notes": ["A Bader charge is not an oxidation state: in a salt it's usually smaller, and in an alloy it also counts how the atoms share the space.", "Our own script averages the atoms' charges, and gives any maximum of the density on a bond between two like atoms of a non-metal or metalloid to those atoms.", "Electrons between the atoms, as in an electride, count as an atom's unless the density has a maximum there.", "The values leave out spin–orbit coupling.", "The remaining notes are on the crystal's structure and ground state.", "r²SCAN+rVV10 puts Cu's and Ag's filled d levels too high, so such a compound's gap is typically 0.6 to 1.1 eV too narrow, and can close."], "values": {"mean_charges_e": {"Ag": 0.32, "Au": 0.03, "In": 1.13, "Se": -0.65}, "mean_basin_volumes_Å3": {"Ag": 23.5, "Au": 27.6, "In": 21.5, "Se": 31.2}}, "structure": {"cell": {"a": 5.95, "c": 12.369}, "sites": [["Ag", "2a", 0, 0, 0], ["Au", "2b", 0, 0, 0.5], ["In", "4d", 0, 0.5, 0.25], ["Se", "8i", 0.2481, 0.2481, 0.3755]], "relaxed_in": "r²SCAN+rVV10", "starting_structure": "a calculated one from the Alexandria database"}, "ground_state": {"method": "r²SCAN+rVV10", "program": "our DFT code", "energy_above_hull_meV_per_atom": 68, "magnetic_order": "none"}, "run_times": {"this_property": ["Our DFT code, r²SCAN+rVV10 single point with Bader charges (8 atoms, 392 k-points): 37 s on 4 vCPUs (AMD EPYC)."]}}